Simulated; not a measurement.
{"formula": "Ti4Cu3Ga", "space_group": "R-3m", "property": "a calculation that gave no result", "of": {"calculation": "magnetocrystalline anisotropy", "settings": {"functional": "r2SCAN", "self-consistent": false}}, "method": {"name": "magnetocrystalline anisotropy, for the crystal as relaxed in r²SCAN", "program": "dft"}, "notes": ["The remaining notes are on the crystal's structure and ground state.", "r²SCAN can give a metal moments that are too large, or that the real one lacks, and can choose the wrong order."], "caution": "The crystal's structure or ground state is in some doubt; see the notes after the results.", "structure": {"cell": {"a": 4.368, "c": 21.343}, "sites": [["Ti", "6c", 0, 0, 0.1212], ["Ti", "6c", 0, 0, 0.3714], ["Cu", "3a", 0, 0, 0], ["Cu", "6c", 0, 0, 0.2469], ["Ga", "3b", 0, 0, 0.5]], "relaxed_in": "r²SCAN", "starting_structure": "a calculated one from the Alexandria database"}, "ground_state": {"method": "r²SCAN", "program": "dft", "energy_above_hull_meV_per_atom": 70, "magnetic_order": "ferromagnetic", "kind_of_order_is_decided_in_this_method": false}, "notes_on_the_results": {"notes": ["The anisotropy is not settled, since the spins' response to spin–orbit coupling could not be solved.", "The remaining notes are on the crystal's structure and ground state.", "The magnetic order is undecided, since the lowest states are too close to rank with confidence."]}, "run_times": {"this_calculation": ["r²SCAN single point with force-theorem magnetic anisotropy, stopped by an error (8 atoms, 392 k-points, spin-polarised): 42 s on 16 vCPUs (Intel Xeon)."]}}